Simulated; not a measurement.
{"formula": "MnCr2VO6", "space_group": "P1", "property": "magnetic ground state among collinear orders", "method": {"name": "r²SCAN+U (U = 1.7 eV on Mn, 1 eV on Cr and 1 eV on V)", "program": "dft", "known_error": "On oxides and halides with a U in our tests, it told rightly whether a magnet has a net moment or is an antiferromagnet in 158 of 184, missed measured ordered moments by 0.3 μB on average, and gave an order to 10 of 11 that really have none. Its competing phases and elements may have used any of our builds. Put on one zero, their energies agreed within 0.13 meV per atom in nine of ten, but about one magnetic run in fifty ended in another state."}, "notes": ["The moments are spins alone, and a site's is that within a sphere whose radius is about 0.4 of its atom's shortest bond.", "A label such as Cr1 counts that element's sites, in the structure's order.", "In our tests on oxides, the gap in r²SCAN with a U missed measured ones by 0.5 eV on average, and was about as often too wide as too narrow."], "caution": "Some of these results are doubtful; see the notes after them.", "structure": {"cell": {"a": 5.017, "b": 5.059, "c": 5.446, "alpha": 62.02, "beta": 62.16, "gamma": 60.02}, "sites": [["Mn", "1a", 0, 0, 0], ["Cr", "1a", 0.2889, 0.2879, 0.1253], ["Cr", "1a", 0.7877, 0.7964, 0.6196], ["V", "1a", 0.4956, 0.4832, 0.5288], ["O", "1a", 0.0875, 0.4162, 0.8232], ["O", "1a", 0.1943, 0.8843, 0.3428], ["O", "1a", 0.409, 0.67, 0.8301], ["O", "1a", 0.5571, 0.2015, 0.3492], ["O", "1a", 0.6678, 0.0831, 0.8301], ["O", "1a", 0.8714, 0.5618, 0.3522]], "relaxed_in": "r²SCAN+U (U = 1.7 eV on Mn, 1 eV on Cr and 1 eV on V)", "starting_structure": "a calculated one from the Alexandria database"}, "values": {"magnetic_order": "ferrimagnetic", "kind_of_order_is_decided_in_this_method": true, "net_moment_μB_per_formula_unit": 0.0, "site_moments_μB": {"Mn": 3.98, "Cr1": -2.42, "Cr2": -2.37, "V": 0.88, "O6": -0.03}, "list_of_orders": [{"order": "the ground state's order (spins opposed in all of the Cr1–V pairs at 2.76 Å, all of the Cr2–Mn pairs at 2.87 Å, all of the Cr2–V pairs at 2.98 Å, none of the Cr1–Cr2 pairs at 3.66 Å, none at 3.70 Å and none at 3.74 Å)", "energy_meV_per_magnetic_atom": -25}, {"order": "Cr and V opposed to Mn (spins opposed in none of the Cr1–V pairs at 2.76 Å, all of the Cr2–Mn pairs at 2.87 Å, none of the Cr2–V pairs at 2.98 Å, none of the Cr1–Cr2 pairs at 3.66 Å, none at 3.70 Å and none at 3.74 Å)", "energy_meV_per_magnetic_atom": -19.6}, {"order": "spins opposed in none of the Cr1–V pairs at 2.76 Å, all of the Cr2–Mn pairs at 2.87 Å, none of the Cr2–V pairs at 2.98 Å, half of the Cr1–Cr2 pairs at 3.66 Å, none at 3.70 Å and 2/3 at 3.74 Å", "energy_meV_per_magnetic_atom": -18.3}, {"order": "spins opposed in none of the Cr1–V pairs at 2.76 Å, all of the Cr2–Mn pairs at 2.87 Å, all of the Cr2–V pairs at 2.98 Å, all of the Cr1–Cr2 pairs at 3.66 Å, all at 3.70 Å and all at 3.74 Å", "energy_meV_per_magnetic_atom": -13.5}, {"order": "parallel spins", "energy_meV_per_magnetic_atom": 0}, {"order": "Mn and Cr opposed to V (spins opposed in all of the Cr1–V pairs at 2.76 Å, none of the Cr2–Mn pairs at 2.87 Å, all of the Cr2–V pairs at 2.98 Å, none of the Cr1–Cr2 pairs at 3.66 Å, none at 3.70 Å and none at 3.74 Å) (0.6 μB on V)", "energy_meV_per_magnetic_atom": 26}]}, "ground_state": {"method": "r²SCAN+U", "program": "dft", "energy_above_hull_meV_per_atom": 55}, "notes_on_the_results": {"notes": ["By their coarse meshes of k-points, the list's energies can be several meV off.", "Spins are opposed in all of the Cr1–V pairs at 2.73 Å and in all of the Cr2–Mn pairs at 2.84 Å.", "This is the lowest state found from 64 collinear starts. The list's distances and energies, per Mn or Cr or V atom, are from rougher runs with fewer k-points, on the structure relaxed from parallel spins. With the two compared states relaxed and with the full k-points, this state lies 31 meV per Mn or Cr or V atom below parallel spins. The list leaves out further states, from −16.4 up.", "The electrons with a U may settle in several states, and this is the lowest that a search found in this cell."]}}